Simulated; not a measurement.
{"formula": "Y2MgAl3", "space_group": "P6_3/mmc", "property": "relaxed structure and formation energy", "method": {"name": "r²SCAN", "program": "dft", "known_error": "On alloys and other crystals with few anions or none in our tests, it missed measured formation enthalpies by 0.05 eV per atom and volumes by 1.5% on average. Its competing phases and elements may have used any of our builds. Put on one zero, their energies agreed within 0.13 meV per atom in nine of ten, but about one magnetic run in fifty ended in another state."}, "notes": ["A learned potential took the relaxation's first steps, and DFT finished it. No distortion of lower symmetry was looked for, except any that an order of spins or orbitals brings, so the crystal may be unstable against one.", "The hull is built from a list of measured and predicted phases of these elements, in the same method. Most of those were relaxed by a learned potential and then loosely by DFT, which in a few left the potential's cell as it was.", "In our tests the cohesive energies of 22 transition metals missed by 0.4 eV per atom on average, and a compound carries its elements' errors in proportion.", "The states at the Fermi level are averaged over about 0.1 eV.", "The formation energy is relative to hcp Y (ferromagnetic in r²SCAN, unlike the real metal; the moments lower that metal by about 40 meV per Y atom), hcp Mg and fcc Al.", "Our list of phases has no other structure of this formula, so none was compared."], "values": {"formation_energy_eV_per_atom": -0.448, "energy_above_hull_meV_per_atom": 25, "cohesive_energy_eV_per_atom": 3.9, "band_gap_eV": 0.0, "states_at_fermi_level_per_eV_per_atom": 0.69, "unenhanced_sommerfeld_coefficient_mJ_per_K2_per_mol_of_atoms": 1.62, "density_g_per_cm3": 3.67, "volume_Å3_per_atom": 21.32, "magnetic_order": "none", "dimensions_of_bonding": 3, "is_polar": false, "nearest_neighbours_Å": {"Al–Al": 2.73, "Mg–Al": 2.85, "Y–Y": 3.28}, "neighbours": {"Y": "4 Y (1 at 3.28 and 3 at 3.53 Å), 9 Al (6 at 3.28 and 3 at 3.32 Å) and 3 Mg at 3.35 Å", "Mg": "6 Al at 2.85 Å and 6 Y at 3.35 Å [icosahedron]", "Al": "4 Al (2 at 2.73 and 2 at 2.96 Å), 2 Mg at 2.85 Å and 6 Y (4 at 3.28 and 2 at 3.32 Å) [icosahedron]"}, "lowest_mixture_of_other_formulas": [{"formula": "YAl2", "space_group": "Fd-3m", "share_of_atoms": 0.5, "formation_energy_eV_per_atom": -0.581, "structure_is_from": "the Materials Project"}, {"formula": "YMgAl", "space_group": "P-62m", "share_of_atoms": 0.5, "formation_energy_eV_per_atom": -0.364, "structure_is_from": "the Materials Project"}], "energy_above_that_mixture_meV_per_atom": 25}, "structure": {"cell": {"a": 5.693, "c": 9.117}, "sites": [["Y", "4f", "1/3", "2/3", 0.0703], ["Mg", "2a", 0, 0, 0], ["Al", "6h", 0.8268, 0.6536, 0.25]], "relaxed_in": "r²SCAN", "before_relaxation": {"source": "a calculated one from the Alexandria database", "space_group": "P6_3/mmc", "cell": {"a": 5.686, "c": 9.215}, "sites": [["Y", "4f", "1/3", "2/3", 0.07], ["Mg", "2a", 0, 0, 0], ["Al", "6h", 0.8272, 0.6544, 0.25]]}}, "notes_on_the_results": {"notes": ["The relaxed crystal is itself among the listed phases, one from Alexandria.", "No lower state came from starting with parallel or opposed spins."]}, "run_times": {"relaxation_and_ground_state": ["The learned potential PET-MAD, first guess at the structure, which DFT may not use (12 atoms): 12 s on 4 vCPUs (Intel Xeon).", "r²SCAN single point, 9 runs (12 atoms): from 6 s (144 k-points, light settings) to 13 s (144 k-points, spin-polarised, light settings) on 4 vCPUs (AMD EPYC), summing to 92 s.", "r²SCAN single point, 2 runs (24 atoms, 72 k-points, spin-polarised, light settings): 12 to 13 s each on 16 vCPUs (AMD EPYC).", "r²SCAN relaxation (12 atoms, 196 k-points, 5 steps): 7 s on 16 vCPUs (AMD EPYC).", "r²SCAN single point with band energies (12 atoms, 245 k-points, bands at 95 k-points): 8 s on 16 vCPUs (AMD EPYC).", "Together these used 18 vCPU-minutes."]}}